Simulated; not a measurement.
{"formula": "CsYCoSe3", "space_group": "Cmcm", "property": "effective masses", "method": {"name": "r²SCAN+rVV10 without spin–orbit coupling or phonons, as the bare bands' conductivity masses, averaged over each edge's carriers at 300 K", "program": "The DFT code and BoltzTraP2 26.3.1", "known_error": "We have no test on magnets, whose masses depend strongly on the functional."}, "notes": ["A carrier's mass is the harmonic mean over directions.", "The distance to the next band is the least at one k-point, among the states within 0.1 eV of the edge.", "The moments are held in their order, which a real crystal may have lost at 300 K. Another order, even of nearly the same energy, can halve or double a heavy mass.", "Values are capped at 50 mₑ. A heavier mass is only rough, and the interpolation's noise can make it far too light.", "The remaining notes are on the crystal's structure and ground state.", "Without a U, the gap in r²SCAN+rVV10 of a compound with moments on an open d shell can be several times too narrow.", "r²SCAN+rVV10 can choose the wrong magnetic order, or give one to a crystal that really has none."], "caution": "Some of these results are doubtful; see the notes after them.", "values": {"electron_mass_mₑ": 3.0, "electron_masses_by_direction_mₑ": {"along c": 1.4, "along a": 3.4, "along b": "over 50"}, "electron_density_of_states_mass_mₑ": 5.9, "effective_density_of_conduction_states_at_300_K_per_cm3": 3.6e+20, "distance_to_the_next_conduction_band_of_its_spin_eV": 0.0, "hole_mass_mₑ": 1.0, "hole_masses_by_direction_mₑ": {"along c": 0.61, "along a": 0.83, "along b": 42}, "hole_density_of_states_mass_mₑ": 2.6, "effective_density_of_valence_states_at_300_K_per_cm3": 1.1e+20, "distance_to_the_next_valence_band_of_its_spin_eV": 0.09}, "structure": {"cell": {"a": 4.099, "b": 15.787, "c": 10.842}, "sites": [["Cs", "4c", 0, 0.2598, 0.25], ["Y", "4a", 0, 0, 0], ["Co", "4c", 0, 0.5355, 0.25], ["Se", "4c", 0, 0.9468, 0.25], ["Se", "8f", 0, 0.3819, 0.5633]], "relaxed_in": "r²SCAN+rVV10", "starting_structure": "a calculated one from the Alexandria database"}, "ground_state": {"method": "r²SCAN+rVV10", "program": "dft", "energy_above_hull_meV_per_atom": 0, "magnetic_order": "antiferromagnetic"}, "notes_on_the_results": {"notes": ["Electrons: 1.42 mₑ along c, 3.43 along a and 63 along b, with a harmonic mean of 2.97. Their density-of-states mass, with all bands and valleys, is 5.91 mₑ. At the edge's own wavevector, the next band of its spin lies 0.36 eV higher. Among the states within 0.1 eV of the edge, that vertical distance falls to zero.", "HSE06 puts a band edge in another valley, so the masses may differ from these.", "The gap of these bands, 1.02 eV, is well under HSE06's, 2.22, but HSE06 can overstate the gaps of such compounds, so either may be the nearer.", "The magnetic cell is twice as large as the crystal's primitive cell. That folds the bands, so the next band can be the same one, brought from another wavevector."]}, "run_times": {"this_property": ["r²SCAN+rVV10 single point with band energies, 6 runs (24 atoms, 60 k-points, spin-polarised): from 46 s (bands at 28 k-points) to 4.3 min (bands at 320 k-points) on 16 vCPUs (AMD EPYC), summing to 17 min.", "BoltzTraP2, band interpolation and Boltzmann transport (24 atoms, 20 bands, 697 irreducible k-points): 15 s on 4 vCPUs (AMD EPYC).", "Together these used 4.5 vCPU-hours."]}}